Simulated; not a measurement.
{"material": "P-3m1 PtSe₂(0001) on R-3c LaAlO₃(0001)", "family": "metals on semiconductors and insulators", "design": {"substrate": "LaAlO3", "film": "PtSe2", "fit": 1}, "method": "One abrupt interface between two stoichiometric slabs in vacuum, at 0 K, with the film strained to the substrate. Indices are on the axes of each space group's standard setting. Each crystal was relaxed beforehand in r²SCAN+rVV10 in VASP. The learned potential PET-MAD ranked its faces and endings, and with D3 chose the arrangement, and but for magnetic metals and some other magnets set the film's thinning and inner displacements and each slab's far face, which DFT holds as they are. r²SCAN+rVV10 in our DFT code (PAW, 480 eV, dipole correction) relaxed up to 6 Å on each side of the interface, and the same atoms of each slab alone, for up to three pairs of endings. The values are those of the pair with the highest work of separation less the cost of its two cuts, which is the potential's less what the bare slabs gain in DFT. Band edges are those of the unstrained bulk crystals in HSE06, plus any spin–orbit shift from r²SCAN in VASP, lined up by the atoms' potentials in each slab's middle, and followed to the interface along any field there.", "check_against_measurements": {"summary": "The barriers were compared with published measurements on 249 pairs, whatever face was measured and with a pair's two barriers related by its measured gap, and were 0.45 eV off for electrons and 0.53 for holes (root mean square), with the largest misses on wide gaps. Their differences between two substrates under one metal beat predicting none, though for electrons only narrowly without the gaps of over 5 eV, but those between two metals on one substrate didn't: they were 0.44 eV off against 0.38, though 70% of those measured at 0.2 eV or more had the right sign. The works were compared with those of 62 pairs, mostly from liquid drops on ceramics or glass and then raised by 28% (the median by which the solid metals' calculated surface energies exceed their liquids' measured surface tensions), and were 0.76 J/m² too high on average, most of all on nitrides, SiC and diamond, and their differences were worse than predicting none (1.04 against 0.54 J/m²). The dipole is unchecked. Where two metals' barriers were calculated to differ by 0.65 eV or more, the measured difference was typically a third of that, so a ranking of metals is the calculation's, and may not hold in real contacts. The 25 electron barriers that were calculated at 0.6 eV or less, with 1.5 eV or more for holes, were 0.5 eV too low on average. About a fifth of the library was added after this comparison: most of its magnets, ordered alloys and semimetals, every crystal of over 24 atoms, and those with Pr, Nd or a noble gas. Eleven electron barriers with those metals, seven of them Cr's, were then 0.77 eV off, or 0.43 without Cr on BN, which was 2.2 eV too low. Three more were stopped unfinished.", "properties": {"electron barrier": {"bar": "missed, with an error in a change of substrate of 0.63 eV, against a bar of 0.40 and 1.31 for predicting no change", "least_change_taken_as_resolved": "0.65 eV"}, "hole barrier": {"bar": "missed, with an error in a change of substrate of 0.80 eV, against a bar of 0.40 and 1.71 for predicting no change", "least_change_taken_as_resolved": "0.8 eV"}}, "failed": {"a barrier's change between two metals on one substrate": "an error of 0.44 eV, against a bar of 0.40 and 0.38 for predicting no change", "work of separation": "an error in a change of 1.04 J/m², against a bar of 0.45 and 0.54 for predicting no change"}}, "known_limit": "Against measurements of liquid metals on crystals with a gap, this method's works of separation did worse than predicting no change. They are those of ideal, clean faces, and can be many times the measured ones, above all on diamond, SiC and nitrides.", "warnings": ["Nothing tests how far the two crystals would react in time, or whether this interface could be grown. Other faces, endings or oxygen contents can give very different values."], "caution": "Some of these results are doubtful; see the notes after them.", "substrate": {"formula": "LaAlO3", "space_group": "R-3c", "lattice_lengths_A": [5.35, 5.35, 13.066], "face": "(0001)", "cells_in_the_ending": 2, "outer_planes_before_relaxing": "LaO₃, Al₂ at 1.1 Å, La₂O₆ at 2.2 Å", "on_the_relaxed_bare_face": "each element's outermost atom lies at a depth of 0.0 Å for O, 0.2 Å for La and 1.4 Å for Al", "hse06_gap_eV": 5.24, "r2scan_rvv10_gap_without_spin_orbit_coupling_eV": 4.34, "spin_orbit_coupling_included": true, "bare_ionisation_energy_eV": 7.07, "bare_electron_affinity_eV": 1.82}, "film": {"formula": "PtSe2", "space_group": "P-3m1", "lattice_lengths_A": [3.73, 3.73, 5.346], "face": "(0001)", "cells_in_the_ending": 1, "outer_planes_before_relaxing": "Se, Pt at 1.3 Å, Se at 2.6 Å", "on_the_relaxed_bare_face": "each element's outermost atom lies at a depth of 0.0 Å for Se and 1.4 Å for Pt", "note": "The lattice lengths are the unstrained crystal's, and the bare levels the strained film's.", "bare_work_function_eV": 4.99}, "fit": "9 cells of PtSe₂(0001) on 4 of LaAlO₃(0001), with [2-1-10] along [11-20], in 99.1 Å² and 261 atoms; the film is strained by −4.4% and −4.4% in the plane and +6.9% along its normal", "values": {"electron_barrier_eV": 2.96, "hole_barrier_eV": 2.28, "work_of_separation_J_per_m2": 0.34, "shortest_distance_across_A": 2.99, "interface_dipole_eV": 0.2}, "standard_errors": {"electron_barrier_eV": 0.35, "hole_barrier_eV": 0.35, "interface_dipole_eV": 0.35}, "definitions": {"electron_barrier_eV": "The substrate's conduction edge less the Fermi level.", "hole_barrier_eV": "The Fermi level less the substrate's valence edge.", "work_of_separation_J_per_m2": "The energy to part the interface into two relaxed slabs, with the film still strained.", "shortest_distance_across_A": "The shortest distance between an atom of the substrate and one of the film.", "interface_dipole_eV": "How far joining raises the film's levels against the substrate's, from where a common vacuum level puts them.", "standard_errors": "Rough allowances for tied endings, a field in a slab, charge in r²SCAN's bands or a semimetal's gap on the k-mesh. They aren't statistical, and leave out the method's own error."}, "search": ["the learned potential PET-MAD, with D3's dispersion, relaxed 32 placings, and has a work of separation of 0.44 J/m² for this one", "LaAlO₃(0001) is made neutral by a partly filled outer plane, and ends, before relaxing and in 2 cells of its face, in LaO₃, Al₂ at 1.1 Å, La₂O₆ at 2.2 Å", "PtSe₂ ends, before relaxing and in one cell of its face, in Se, Pt at 1.3 Å, Se at 2.6 Å"], "other_endings": [], "bonding": "shortest distance across 2.99 Å (Se–O, the film's atom first); contacts within 1.17 times their covalent radii and 0.7 Å of both atoms' shortest: Se–La 4.0 per nm² at 3.22–3.50 Å", "structure": {"cell_A": [[-10.699, 0.0, 0.0], [5.35, -9.266, 0.0], [0.0, 0.0, 50.4]], "symbols": "La O O O Al Al La O O O La O O O Al Al La O O O La O O O Al Al La O O O La O O O Al Al La O O O La O O O Al Al La O O O La O O O Al Al La O O O La O O O Al Al La O O O La O O O Al Al La O O O La O O O Al Al O O La O La O O O Al Al La O O O La O O O Al Al La O O O La O O O Al Al La O O O La O O O Al Al La O O O La O O O Al Al La O O O La O O O Al Al La O O O La O O O Al Al La O O O La O O O Al Al La O O O La O O O Al Al O O La O Se Pt Se Se Pt Se Se Pt Se Se Pt Se Se Pt Se Se Pt Se Se Pt Se Se Pt Se Se Pt Se Se Pt Se Se Pt Se Se Pt Se Se Pt Se Se Pt Se Se Pt Se Se Pt Se Se Pt Se Se Pt Se Se Pt Se Se Pt Se Se Pt Se Se Pt Se Se Pt Se Se Pt Se Se Pt Se Se Pt Se Se Pt Se", "substrate_atoms": 180, "positions_from_the_learned_potential_A": [[-5.33, -2.93, 7.06], [-6.63, -4.9, 7.36], [-3.92, -5.58, 7.22], [-3.28, -2.03, 6.79], [-0.04, -6.23, 8.33], [-5.38, -5.93, 8.24], [-7.98, -4.64, 9.21], [-1.47, -6.82, 9.26], [-4.11, -7.17, 9.19], [-5.1, -4.64, 9.47], [-2.71, -4.64, 9.3], [-9.33, -2.22, 9.22], [-1.44, -2.46, 9.19], [0.15, -4.67, 9.13], [-2.7, -7.7, 10.38], [0.02, -3.1, 10.19], [-2.63, -1.51, 11.47], [-6.63, -3.95, 11.46], [-3.93, -3.63, 11.48], [-2.88, -6.12, 11.38], [-5.4, -6.22, 11.43], [-1.27, -3.99, 11.37], [1.37, -3.77, 11.41], [-0.12, -1.54, 11.37], [-8.02, -4.63, 12.49], [-2.69, -4.62, 12.5], [-2.67, -7.72, 13.59], [1.26, -5.27, 13.59], [-1.41, -5.54, 13.59], [-2.52, -3.09, 13.59], [-0.0, -3.09, 13.59], [-4.09, -5.27, 13.59], [-6.76, -5.54, 13.59], [-5.2, -7.72, 13.59], [-0.0, -6.18, 14.68], [-5.35, -6.18, 14.68], [-0.0, -0.0, 15.77], [-3.94, -2.45, 15.77], [-1.26, -2.19, 15.77], [-0.15, -4.63, 15.77], [-2.67, -4.63, 15.77], [1.41, -2.45, 15.77], [-3.94, -6.82, 15.77], [-5.5, -4.63, 15.77], [-2.67, -7.72, 16.86], [-0.0, -3.09, 16.86], [-0.0, -6.18, 17.95], [-4.09, -8.36, 17.95], [1.26, -3.99, 17.95], [0.15, -1.54, 17.95], [-5.35, -6.18, 17.95], [-1.41, -3.73, 17.95], [-4.09, -3.99, 17.95], [-2.52, -6.18, 17.95], [2.67, -4.63, 19.03], [-2.67, -4.63, 19.03], [-2.67, -7.72, 20.12], [-1.26, -0.9, 20.12], [-6.61, -5.27, 20.12], [-5.5, -7.72, 20.12], [-0.0, -3.09, 20.12], [-3.94, -5.54, 20.12], [-1.26, -5.27, 20.12], [-2.83, -3.09, 20.12], [0.01, -6.2, 21.22], [-5.35, -6.18, 21.23], [-7.98, -4.59, 22.29], [-1.41, -6.83, 22.32], [-4.05, -7.05, 22.29], [-5.22, -4.63, 22.34], [-2.7, -4.66, 22.25], [1.28, -2.24, 22.25], [-1.42, -2.57, 22.21], [0.2, -4.7, 22.35], [-5.37, -3.07, 23.54], [0.03, -3.11, 23.35], [-2.63, -1.53, 24.43], [-6.72, -3.96, 24.48], [-3.91, -3.71, 24.56], [-2.83, -6.14, 24.54], [-5.38, -6.19, 24.5], [-1.22, -3.98, 24.46], [1.44, -3.64, 24.53], [-0.25, -1.5, 24.2], [2.71, -4.88, 25.44], [-2.63, -4.61, 25.38], [1.26, -5.29, 26.46], [-2.03, -4.33, 26.94], [0.0, -3.31, 26.8], [-6.74, -5.9, 26.31], [-2.65, -7.56, 7.06], [-9.3, -0.27, 7.36], [-6.59, -0.94, 7.22], [-0.6, -6.67, 6.79], [-2.71, -1.59, 8.33], [-8.06, -1.29, 8.24], [-10.66, -0.0, 9.21], [-4.15, -2.18, 9.26], [-6.78, -2.53, 9.19], [-7.77, -0.01, 9.47], [-5.39, -0.01, 9.3], [-6.66, -6.85, 9.22], [1.24, -7.09, 9.19], [-2.52, -0.04, 9.13], [-5.38, -3.07, 10.38], [2.7, -7.73, 10.19], [0.04, -6.15, 11.47], [-3.96, -8.58, 11.46], [-1.26, -8.26, 11.48], [-5.56, -1.49, 11.38], [-8.07, -1.58, 11.43], [1.41, -8.62, 11.37], [4.05, -8.4, 11.41], [2.55, -6.18, 11.37], [-5.35, -9.26, 12.49], [-0.01, -9.25, 12.5], [-5.35, -3.09, 13.59], [-1.41, -0.64, 13.59], [-4.09, -0.9, 13.59], [0.15, -7.72, 13.59], [2.67, -7.72, 13.59], [-6.76, -0.64, 13.59], [-9.44, -0.9, 13.59], [-7.87, -3.09, 13.59], [-2.67, -1.54, 14.68], [-8.02, -1.54, 14.68], [2.67, -4.63, 15.77], [-1.26, -7.08, 15.77], [1.41, -6.82, 15.77], [-2.83, -0.0, 15.77], [-5.35, -0.0, 15.77], [4.09, -7.08, 15.77], [-6.61, -2.19, 15.77], [-8.17, -0.0, 15.77], [-5.35, -3.09, 16.86], [2.67, -7.72, 16.86], [-2.67, -1.54, 17.95], [-6.76, -3.73, 17.95], [3.94, -8.62, 17.95], [2.83, -6.18, 17.95], [-8.02, -1.54, 17.95], [1.26, -8.36, 17.95], [-1.41, -8.62, 17.95], [-5.2, -1.54, 17.95], [-0.0, -0.0, 19.03], [-5.35, -0.0, 19.03], [-5.35, -3.09, 20.12], [1.41, -5.54, 20.12], [-9.29, -0.64, 20.12], [-8.17, -3.09, 20.12], [2.67, -7.72, 20.12], [-6.61, -0.9, 20.12], [-3.94, -0.64, 20.12], [-0.15, -7.72, 20.12], [-2.66, -1.56, 21.22], [-8.02, -1.55, 21.23], [-5.31, -9.23, 22.29], [-4.09, -2.19, 22.35], [-6.72, -2.41, 22.3], [-7.91, -0.0, 22.34], [-5.39, -0.03, 22.25], [3.96, -6.86, 22.25], [1.26, -7.2, 22.22], [-2.46, -0.06, 22.33], [-2.7, -7.72, 23.51], [2.7, -7.74, 23.34], [0.03, -6.17, 24.43], [-4.05, -8.59, 24.51], [-1.25, -8.35, 24.5], [-5.51, -1.51, 24.62], [-8.08, -1.53, 24.53], [1.46, -8.64, 24.45], [4.11, -8.27, 24.52], [2.41, -6.15, 24.21], [-0.0, -0.26, 25.48], [0.02, -9.19, 25.37], [-1.52, -0.65, 26.44], [0.49, -8.62, 26.89], [2.63, -7.82, 26.75], [-9.47, -1.29, 26.36], [-3.42, -1.87, 43.61], [-3.42, -3.93, 42.19], [-5.2, -2.9, 40.8], [-3.42, -1.87, 37.94], [-3.42, -3.93, 36.54], [-5.21, -2.9, 35.13], [-3.43, -1.88, 32.26], [-3.42, -3.93, 30.83], [-5.21, -2.91, 29.41], [-6.98, -1.87, 43.61], [-6.99, -3.93, 42.19], [-8.77, -2.9, 40.8], [-6.99, -1.87, 37.94], [-6.99, -3.93, 36.54], [-8.77, -2.9, 35.13], [-6.98, -1.87, 32.21], [-6.99, -3.94, 30.84], [-8.77, -2.89, 29.45], [0.15, -1.87, 43.61], [0.15, -3.93, 42.19], [-1.64, -2.9, 40.8], [0.14, -1.87, 37.94], [0.14, -3.93, 36.54], [-1.64, -2.9, 35.13], [0.19, -1.87, 32.29], [0.16, -3.93, 30.88], [-1.62, -2.84, 29.52], [0.15, -8.05, 43.61], [-5.2, -0.84, 42.19], [-1.64, -9.08, 40.8], [0.14, -8.05, 37.94], [-5.21, -0.84, 36.54], [-1.64, -9.08, 35.13], [0.12, -8.06, 32.25], [-5.21, -0.85, 30.83], [-1.64, -9.08, 29.39], [-3.42, -8.05, 43.61], [-8.77, -0.84, 42.19], [-5.2, -9.08, 40.8], [-3.42, -8.05, 37.94], [-8.77, -0.84, 36.54], [-5.21, -9.08, 35.13], [-3.4, -8.06, 32.23], [-8.76, -0.83, 30.83], [-5.21, -9.06, 29.44], [3.71, -8.05, 43.61], [-1.64, -0.84, 42.19], [1.93, -9.08, 40.8], [3.71, -8.05, 37.94], [-1.64, -0.84, 36.54], [1.93, -9.08, 35.13], [3.72, -8.02, 32.32], [-1.6, -0.82, 30.94], [1.98, -9.09, 29.55], [-1.64, -4.96, 43.61], [-1.64, -7.02, 42.19], [-3.42, -5.99, 40.8], [-1.64, -4.96, 37.94], [-1.64, -7.02, 36.54], [-3.42, -5.99, 35.13], [-1.65, -4.97, 32.23], [-1.64, -7.02, 30.82], [-3.43, -6.0, 29.41], [-5.2, -4.96, 43.61], [-5.2, -7.02, 42.19], [-6.99, -5.99, 40.8], [-5.21, -4.96, 37.94], [-5.21, -7.02, 36.54], [-6.99, -5.99, 35.13], [-5.19, -4.94, 32.23], [-5.19, -7.02, 30.88], [-6.98, -6.03, 29.48], [1.93, -4.96, 43.61], [1.93, -7.02, 42.19], [0.15, -5.99, 40.8], [1.93, -4.96, 37.94], [1.93, -7.02, 36.54], [0.14, -5.99, 35.13], [1.94, -4.95, 32.27], [1.93, -7.02, 30.9], [0.15, -6.0, 29.45]], "relaxed_positions_A": [[-5.33, -2.93, 7.06], [-6.63, -4.9, 7.36], [-3.92, -5.58, 7.22], [-3.28, -2.03, 6.79], [-0.04, -6.23, 8.33], [-5.38, -5.93, 8.24], [-7.98, -4.64, 9.21], [-1.47, -6.82, 9.26], [-4.11, -7.17, 9.19], [-5.1, -4.64, 9.47], [-2.71, -4.64, 9.3], [-9.33, -2.22, 9.22], [-1.44, -2.46, 9.19], [0.15, -4.67, 9.13], [-2.7, -7.7, 10.38], [0.02, -3.1, 10.19], [-2.63, -1.51, 11.47], [-6.63, -3.95, 11.46], [-3.93, -3.63, 11.48], [-2.88, -6.12, 11.38], [-5.4, -6.22, 11.43], [-1.27, -3.99, 11.37], [1.37, -3.77, 11.41], [-0.12, -1.54, 11.37], [-8.02, -4.63, 12.49], [-2.69, -4.62, 12.5], [-2.67, -7.72, 13.59], [1.26, -5.27, 13.59], [-1.41, -5.54, 13.59], [-2.52, -3.09, 13.59], [0.0, -3.09, 13.59], [-4.09, -5.27, 13.59], [-6.76, -5.54, 13.59], [-5.2, -7.72, 13.59], [0.0, -6.18, 14.68], [-5.35, -6.18, 14.68], [0.0, 0.0, 15.77], [-3.94, -2.45, 15.77], [-1.26, -2.19, 15.77], [-0.15, -4.63, 15.77], [-2.67, -4.63, 15.77], [1.41, -2.45, 15.77], [-3.94, -6.82, 15.77], [-5.5, -4.63, 15.77], [-2.67, -7.72, 16.86], [0.0, -3.09, 16.86], [0.0, -6.18, 17.95], [-4.09, -8.36, 17.95], [1.26, -3.99, 17.95], [0.15, -1.54, 17.95], [-5.35, -6.18, 17.95], [-1.41, -3.73, 17.95], [-4.09, -3.99, 17.95], [-2.52, -6.18, 17.95], [2.67, -4.63, 19.03], [-2.67, -4.63, 19.03], [-2.67, -7.72, 20.12], [-1.26, -0.9, 20.12], [-6.61, -5.27, 20.12], [-5.5, -7.72, 20.12], [0.0, -3.09, 20.12], [-3.94, -5.54, 20.12], [-1.26, -5.27, 20.12], [-2.83, -3.09, 20.12], [0.01, -6.2, 21.22], [-5.35, -6.18, 21.22], [-7.98, -4.59, 22.29], [-1.41, -6.82, 22.34], [-4.05, -7.05, 22.3], [-5.22, -4.63, 22.36], [-2.7, -4.66, 22.26], [1.28, -2.24, 22.26], [-1.41, -2.57, 22.23], [0.21, -4.7, 22.36], [-5.37, -3.08, 23.54], [0.03, -3.11, 23.35], [-2.64, -1.54, 24.44], [-6.72, -3.95, 24.49], [-3.91, -3.73, 24.56], [-2.81, -6.15, 24.57], [-5.36, -6.18, 24.5], [-1.21, -3.98, 24.48], [1.44, -3.64, 24.55], [-0.25, -1.51, 24.23], [2.71, -4.87, 25.46], [-2.63, -4.6, 25.4], [1.28, -5.27, 26.5], [-2.04, -4.29, 26.96], [0.02, -3.27, 26.75], [-6.73, -5.88, 26.33], [-2.65, -7.56, 7.06], [-9.3, -0.27, 7.36], [-6.59, -0.94, 7.22], [-0.6, -6.67, 6.79], [-2.71, -1.59, 8.33], [-8.06, -1.29, 8.24], [-10.66, -0.0, 9.21], [-4.15, -2.18, 9.26], [-6.78, -2.53, 9.19], [-7.77, -0.01, 9.47], [-5.39, -0.01, 9.3], [-6.66, -6.85, 9.22], [1.24, -7.09, 9.19], [-2.52, -0.04, 9.13], [-5.38, -3.07, 10.38], [2.7, -7.73, 10.19], [0.04, -6.15, 11.47], [-3.96, -8.58, 11.46], [-1.26, -8.26, 11.48], [-5.56, -1.49, 11.38], [-8.07, -1.58, 11.43], [1.41, -8.62, 11.37], [4.05, -8.4, 11.41], [2.55, -6.18, 11.37], [-5.35, -9.26, 12.49], [-0.01, -9.25, 12.5], [-5.35, -3.09, 13.59], [-1.41, -0.64, 13.59], [-4.09, -0.9, 13.59], [0.15, -7.72, 13.59], [2.67, -7.72, 13.59], [-6.76, -0.64, 13.59], [-9.44, -0.9, 13.59], [-7.87, -3.09, 13.59], [-2.67, -1.54, 14.68], [-8.02, -1.54, 14.68], [2.67, -4.63, 15.77], [-1.26, -7.08, 15.77], [1.41, -6.82, 15.77], [-2.83, 0.0, 15.77], [-5.35, 0.0, 15.77], [4.09, -7.08, 15.77], [-6.61, -2.19, 15.77], [-8.17, 0.0, 15.77], [-5.35, -3.09, 16.86], [2.67, -7.72, 16.86], [-2.67, -1.54, 17.95], [-6.76, -3.73, 17.95], [3.94, -8.62, 17.95], [2.83, -6.18, 17.95], [-8.02, -1.54, 17.95], [1.26, -8.36, 17.95], [-1.41, -8.62, 17.95], [-5.2, -1.54, 17.95], [0.0, 0.0, 19.03], [-5.35, 0.0, 19.03], [-5.35, -3.09, 20.12], [1.41, -5.54, 20.12], [-9.29, -0.64, 20.12], [-8.17, -3.09, 20.12], [2.67, -7.72, 20.12], [-6.61, -0.9, 20.12], [-3.94, -0.64, 20.12], [-0.15, -7.72, 20.12], [-2.66, -1.56, 21.22], [-8.02, -1.55, 21.23], [-5.3, -9.23, 22.28], [-4.08, -2.19, 22.36], [-6.72, -2.4, 22.32], [-7.91, -0.01, 22.35], [-5.39, -0.03, 22.26], [3.95, -6.86, 22.27], [1.26, -7.2, 22.23], [-2.46, -0.06, 22.34], [-2.7, -7.72, 23.52], [2.7, -7.74, 23.35], [0.02, -6.18, 24.46], [-4.05, -8.59, 24.5], [-1.24, -8.36, 24.5], [-5.5, -1.51, 24.63], [-8.07, -1.53, 24.53], [1.47, -8.64, 24.46], [4.11, -8.26, 24.54], [2.41, -6.16, 24.25], [-0.0, -0.25, 25.48], [0.03, -9.19, 25.39], [-1.5, -0.66, 26.45], [0.49, -8.56, 26.9], [2.66, -7.81, 26.7], [-9.47, -1.26, 26.37], [-3.41, -1.88, 43.82], [-3.41, -3.93, 42.4], [-5.2, -2.91, 41.02], [-3.42, -1.87, 38.16], [-3.42, -3.93, 36.75], [-5.2, -2.9, 35.34], [-3.46, -1.89, 32.28], [-3.44, -3.93, 30.85], [-5.22, -2.91, 29.44], [-6.98, -1.88, 43.82], [-6.98, -3.93, 42.4], [-8.76, -2.91, 41.02], [-6.98, -1.87, 38.16], [-6.98, -3.93, 36.75], [-8.77, -2.9, 35.34], [-6.99, -1.88, 32.23], [-7.0, -3.94, 30.86], [-8.78, -2.89, 29.48], [0.15, -1.88, 43.82], [0.15, -3.93, 42.4], [-1.63, -2.91, 41.02], [0.15, -1.87, 38.16], [0.15, -3.93, 36.75], [-1.63, -2.9, 35.34], [0.17, -1.89, 32.32], [0.14, -3.93, 30.89], [-1.65, -2.83, 29.54], [0.15, -8.05, 43.82], [-5.2, -0.85, 42.4], [-1.63, -9.08, 41.02], [0.15, -8.05, 38.16], [-5.2, -0.84, 36.75], [-1.63, -9.08, 35.34], [0.1, -8.06, 32.26], [-5.23, -0.85, 30.86], [-1.66, -9.09, 29.44], [-3.41, -8.05, 43.82], [-8.76, -0.85, 42.4], [-5.2, -9.08, 41.02], [-3.42, -8.05, 38.16], [-8.77, -0.84, 36.75], [-5.2, -9.08, 35.34], [-3.42, -8.06, 32.27], [-8.78, -0.84, 30.88], [-5.24, -9.07, 29.52], [3.72, -8.05, 43.82], [-1.63, -0.85, 42.4], [1.94, -9.08, 41.02], [3.72, -8.05, 38.16], [-1.64, -0.84, 36.75], [1.93, -9.08, 35.34], [3.7, -8.02, 32.35], [-1.63, -0.83, 30.97], [1.97, -9.1, 29.57], [-1.63, -4.96, 43.82], [-1.63, -7.02, 42.4], [-3.41, -6.0, 41.02], [-1.63, -4.96, 38.16], [-1.64, -7.02, 36.75], [-3.42, -5.99, 35.34], [-1.66, -4.97, 32.24], [-1.66, -7.03, 30.85], [-3.46, -6.0, 29.45], [-5.2, -4.96, 43.82], [-5.2, -7.02, 42.4], [-6.98, -6.0, 41.02], [-5.2, -4.96, 38.16], [-5.2, -7.02, 36.75], [-6.98, -5.99, 35.34], [-5.21, -4.94, 32.25], [-5.21, -7.02, 30.92], [-7.0, -6.02, 29.51], [1.94, -4.96, 43.82], [1.94, -7.02, 42.4], [0.15, -6.0, 41.02], [1.93, -4.96, 38.16], [1.93, -7.02, 36.75], [0.15, -5.99, 35.34], [1.92, -4.95, 32.27], [1.91, -7.02, 30.92], [0.13, -6.0, 29.47]], "largest_force_eV_per_A": 0.044}, "notes_on_the_results": {"warnings": ["LaAlO₃'s bare levels, and so the dipole, are those of its partly filled plane, and may be far from a real surface's. So may the line-up, where the crystals hardly bond.", "PtSe₂ has few states at its Fermi level, which its faces, strain or doping can therefore move, and it's calculated without spin–orbit coupling. On this k-mesh its slab shows a gap of 0.69 eV, within which that level is unsure, and the standard errors allow half of it.", "The joined cell has rearranged, moving an atom of O in LaAlO₃ by 1.3 Å, and another search could end elsewhere.", "The calculated cell of PtSe₂ differs in shape from its measured one by over 5%, so the fit and the strains may not be the real crystal's."]}, "run_times": ["structure search with the learned potential PET-MAD and D3 (261 atoms): 801 s on 16 vCPUs (AMD EPYC).", "r²SCAN+rVV10 potentials and edges of a bulk crystal in our DFT code (10 atoms): 9 s on 16 vCPUs (Intel Xeon).", "HSE06 band edges of a bulk crystal in our DFT code (10 atoms): 6 s on 16 vCPUs (AMD EPYC).", "r²SCAN+rVV10 relaxation of a slab in our DFT code, 3 runs (81 to 261 atoms): 196 to 1,283 s each on 16 vCPUs (AMD EPYC).", "r²SCAN+rVV10 single point of a slab in our DFT code (261 atoms): 507 s on 60 vCPUs (AMD EPYC).", "r²SCAN+rVV10 single point of a slab in our DFT code, 2 runs (81 to 180 atoms): 201 to 316 s each on 16 vCPUs (AMD EPYC)."]}